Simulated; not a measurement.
{"formula": "Nb5Pd4As4", "space_group": "I4/m", "property": "Bader charges", "method": {"name": "r²SCAN, with Bader's analysis of the density", "program": "our DFT code", "known_error": "In our tests on over 100 crystals, our DFT code's and VASP's mean charges of an element differed by 0.01 e in the median, and by about 0.3 e at most, in perchlorates, where our DFT code's match a calculation with all the electrons."}, "notes": ["Sites are numbered by element in the order of the structure's list, and are given only where an element's atoms differ by 0.05 e or more.", "A Bader charge is not an oxidation state: in a salt it's usually smaller, and in an alloy it also counts how the atoms share the space.", "Our own script averages the atoms' charges, and gives any maximum of the density on a bond between two like atoms of a non-metal or metalloid to those atoms.", "Electrons between the atoms, as in an electride, count as an atom's unless the density has a maximum there."], "structure": {"cell": {"a": 10.549, "c": 3.78}, "sites": [["Nb", "2a", 0, 0, 0], ["Nb", "8h", 0.3119, 0.3819, 0], ["Pd", "8h", 0.1112, 0.5963, 0], ["As", "8h", 0.0659, 0.2444, 0]], "relaxed_in": "r²SCAN", "starting_structure": "a measured one from the Crystallography Open Database"}, "values": {"mean_charges_e": {"Nb": 1.01, "Pd": -0.38, "As": -0.87}, "charges_of_unlike_sites_e": {"Nb1": 0.71, "Nb2": 1.08}, "mean_basin_volumes_Å3": {"Nb": 15.1, "Pd": 16.4, "As": 17.3}}, "ground_state": {"method": "r²SCAN", "program": "our DFT code", "energy_above_hull_meV_per_atom": 77, "magnetic_order": "none"}, "run_times": {"this_property": ["Our DFT code, r²SCAN single point with Bader charges (13 atoms, 648 k-points): 17 s on 16 vCPUs (AMD EPYC)."]}}